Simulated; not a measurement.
{"material": "amorphous SiO₂/largely crystalline HfO₂ with an oxide layer of 75% Zr and 25% Y", "family": "dipole layers between amorphous silica and largely crystalline hafnia", "design": {"dopant": "Y", "codopant": "Zr", "share": 75}, "added_cations_1e14_per_cm2": {"Y": 1.81, "Zr": 5.44}, "method": "Learned potentials made this structure. NEP89 quenched the two films, and PET-MAD relaxed them, and then, with every mass set to 25 u, melted the middle of the stack at 5000 K, held it at 3200 K for 4.5 ps, cooled it to 1400 K in 9 ps and then to 100 K, and relaxed it. r²SCAN at 500 eV (PAW, Γ point, dipole correction) then relaxed it for up to 12 steps, towards 0.12 eV/Å. Atoms tagged 0 stayed where the potentials put them, and those tagged 2 moved as one body. The undoped stacks' and crystalline oxides' values were calculated beforehand in the DFT code, with the same PAW files. A threshold shift is the vacuum step of a blank, which is the same stack with a layer of HfO₂, less this stack's.", "check_against_measurements": "This method missed its check: for six elements, differences between mean shifts were 0.32 V off, where 0.25 was allowed and predicting no change gives 0.44. That supports a large change's direction, and not its size. The other quantities are unchecked. Measured with Y alone, in other stacks: −0.14 V for 0.1 nm of its oxide, and −0.22 V for 0.7 nm (Zheng et al., IEEE Transactions on Electron Devices, 2022). No measured shift was compared for Zr.", "limits": "There is no silicon channel, gate metal or fixed charge, and the layer was put at the interface by hand. The potentials have no explicit long-range electrostatics. PET-MAD's energies favour large dipoles more than r²SCAN's do, so it probably exaggerates differences between layers. The slab's free faces can set its gap. The melt's height is fixed by an assumed volume for each oxide, which the added thickness mostly repeats.", "note": "This is one small glass. Its step scatters from glass to glass by 0.6 to 1.2 V, depending on the layer, so only the mean of many is a prediction. A state's shares are as the DFT code divides it among the atoms, and another division would give other shares.", "zero_of_the_shifts": "The blank only adds HfO₂ to HfO₂, which should shift nothing, yet its vacuum step lies 0.26 ± 0.05 V from that of the stack with no layer, for an unknown cause. So the zero of these shifts is unsure by about that much, and those from the blank were mostly more negative than the measured ones. This layer's mean shift is negative from the blank and positive from the stack with no layer, so the calculation doesn't show which way it moves a threshold.", "threshold_shift_of_all_cells_V": {"mean": -0.12, "standard_error": 0.061, "cells": 127, "mean_from_the_stack_with_no_layer": 0.141}, "r2SCAN": {"vacuum_step_hafnia_less_silica_eV": -1.845, "slab_gap_eV": 3.899, "highest_filled_state_shares": {"O": 0.95, "Si": 0.01, "Hf": 0.0, "Y": 0.0, "Zr": 0.03}, "lowest_empty_state_shares": {"O": 0.39, "Si": 0.0, "Hf": 0.6, "Y": 0.0, "Zr": 0.0}, "threshold_shift_V": 0.847, "largest_force_left_eV_per_angstrom": 0.119, "dopants": {"Y": {"effective_coordination_number": 5.0, "oxygen_bond_angstrom": 2.265, "share_of_its_oxygens_on_Si": 0.27, "share_of_its_oxygens_on_Hf": 0.55}, "Zr": {"effective_coordination_number": 5.08, "oxygen_bond_angstrom": 2.074, "share_of_its_oxygens_on_Si": 0.52, "share_of_its_oxygens_on_Hf": 0.3}}, "Si_O_Si_bridges": 41, "oxygens_on_one_Si": 14, "O_O_bonds": 0}, "structure_from_the_learned_potentials": {"cell_angstrom": [10.5, 10.5, 29.0], "elements": "O O Si Si Si Si O Si O O O Si O O O O O O O O Si Si Si Si O O O O O O O Si O O O O O O Si O Si O O O Si Si Si Si O O Si Si Si O O O Si O O O O O O Si Si Si O O O O O O Hf O O O Hf O Hf O O Hf Hf O Hf O O O O Hf O Hf Hf O O O O O O O O O O O O O O O O Hf O O Hf Hf O Hf O O O O Hf Hf Hf O Hf Hf Hf Hf O O O O O O Hf O O O O Hf Hf O O Hf Y O Zr O O Zr O O O O O O O O O O Zr O O Zr Zr Zr Y", "tags": "01000011111001110101001001000010001001101101101111101111101100010011000011211122222122212221112211222121211111121222211212121221121122211211212111111111111111111111111", "positions_angstrom": [[1.488, 1.186, 6.809], [3.222, 1.144, 9.888], [5.208, 3.607, 6.153], [2.001, 6.512, 8.374], [0.108, 1.765, 7.503], [2.524, 10.424, 6.583], [2.657, 5.714, 11.918], [0.725, 9.096, 11.755], [6.316, 2.141, 12.073], [5.632, 10.051, 16.445], [10.319, 9.954, 12.809], [10.142, 4.735, 7.803], [2.964, 9.984, 8.102], [7.275, 10.184, 14.569], [5.352, 9.73, 9.819], [9.508, 3.866, 13.725], [0.076, 7.246, 5.009], [7.15, 5.285, 14.673], [6.92, 10.474, 6.021], [8.398, 7.765, 13.046], [5.449, 0.636, 6.355], [6.545, 5.991, 6.294], [3.662, 6.34, 10.756], [3.738, 6.014, 6.018], [5.057, 3.62, 7.769], [6.492, 3.61, 9.78], [7.717, 6.801, 5.539], [5.443, 2.107, 5.676], [2.614, 6.814, 5.185], [1.752, 9.341, 5.651], [2.54, 7.053, 9.784], [5.653, 4.68, 8.832], [9.348, 0.839, 6.994], [1.266, 7.563, 7.378], [10.208, 7.992, 11.084], [9.539, 5.99, 6.983], [3.376, 6.123, 7.603], [1.99, 8.541, 12.621], [9.213, 4.616, 10.658], [9.103, 8.836, 6.124], [7.048, 9.845, 9.64], [0.537, 1.641, 9.074], [10.342, 3.314, 7.023], [3.992, 8.297, 18.139], [7.16, 2.441, 10.714], [9.23, 7.217, 5.938], [5.627, 2.212, 13.536], [6.583, 4.069, 15.515], [4.592, 5.348, 9.874], [9.155, 4.502, 9.048], [1.564, 1.07, 10.25], [4.172, 0.146, 8.98], [5.648, 10.0, 14.835], [7.659, 8.705, 10.661], [8.455, 6.013, 11.109], [1.629, 3.974, 13.361], [1.175, 5.193, 12.401], [7.96, 9.428, 8.218], [1.176, 1.861, 11.587], [1.248, 9.996, 10.513], [6.523, 4.466, 5.727], [3.907, 4.44, 5.59], [3.986, 0.092, 5.836], [8.648, 7.637, 11.436], [1.427, 7.761, 5.761], [8.323, 10.082, 6.792], [7.399, 0.944, 10.031], [4.524, 7.266, 11.731], [5.176, 6.732, 5.828], [1.083, 5.178, 8.414], [6.45, 5.825, 7.945], [5.37, 0.556, 7.975], [7.406, 1.763, 19.841], [9.751, 7.779, 15.241], [7.557, 4.259, 22.168], [3.929, 0.354, 18.353], [5.636, 9.526, 18.373], [9.292, 8.316, 20.122], [7.558, 8.04, 23.547], [0.563, 6.794, 21.966], [4.058, 4.265, 22.178], [5.808, 5.376, 22.452], [4.056, 8.043, 23.553], [7.549, 8.656, 18.318], [5.808, 0.132, 22.46], [0.558, 4.264, 22.178], [9.307, 1.494, 23.94], [7.974, 3.502, 19.276], [2.307, 1.499, 23.947], [4.057, 2.795, 23.571], [5.808, 1.496, 23.938], [0.473, 7.05, 19.867], [7.601, 7.076, 19.813], [6.792, 2.566, 14.743], [2.308, 9.192, 23.984], [2.308, 3.944, 23.991], [0.411, 8.428, 18.218], [7.536, 3.596, 16.81], [9.304, 3.94, 23.989], [0.56, 9.518, 22.168], [4.05, 1.546, 21.984], [5.742, 8.084, 19.946], [2.306, 6.749, 23.931], [9.391, 10.186, 16.516], [7.556, 1.542, 21.982], [5.534, 2.76, 19.288], [9.341, 5.753, 20.231], [5.905, 5.57, 20.257], [2.339, 3.427, 17.004], [6.019, 4.532, 18.407], [7.605, 0.783, 18.1], [4.046, 6.794, 21.967], [9.247, 9.704, 18.555], [0.56, 8.041, 23.552], [5.81, 9.187, 23.979], [2.308, 0.137, 22.465], [7.558, 9.514, 22.161], [0.348, 6.251, 13.264], [0.744, 0.587, 18.329], [4.056, 9.519, 22.168], [2.306, 9.54, 18.452], [0.558, 2.794, 23.572], [4.047, 1.545, 19.904], [9.309, 6.744, 23.92], [0.709, 1.775, 19.931], [9.308, 5.375, 22.452], [2.307, 5.382, 22.456], [4.025, 6.953, 19.811], [5.819, 0.345, 20.254], [5.811, 3.941, 23.99], [7.606, 5.832, 18.182], [2.274, 0.333, 20.347], [5.806, 6.747, 23.918], [0.559, 1.546, 21.985], [7.558, 2.792, 23.568], [0.237, 3.502, 19.104], [9.294, 0.691, 20.18], [9.306, 9.185, 23.977], [2.739, 6.381, 14.953], [9.304, 4.418, 17.911], [9.309, 0.131, 22.461], [2.532, 2.851, 19.92], [7.556, 6.788, 21.964], [2.174, 4.407, 18.652], [3.072, 4.011, 15.071], [4.051, 5.375, 18.492], [0.297, 2.376, 13.325], [4.846, 8.715, 14.284], [1.643, 1.898, 14.782], [9.091, 9.363, 14.295], [1.807, 9.661, 16.418], [5.225, 4.319, 16.367], [9.635, 1.102, 14.636], [9.849, 5.345, 16.148], [5.028, 0.794, 14.039], [8.562, 3.186, 11.162], [9.76, 2.435, 16.912], [4.632, 3.421, 13.732], [0.257, 4.655, 11.164], [0.774, 5.86, 18.172], [9.127, 5.754, 14.31], [2.245, 5.661, 20.384], [2.285, 8.133, 19.963], [8.187, 1.506, 16.154], [0.718, 0.904, 16.208], [3.478, 7.572, 13.443], [0.971, 7.154, 16.269]]}, "structure_after_r2SCAN": {"cell_angstrom": [10.5, 10.5, 29.0], "elements": "O O Si Si Si Si O Si O O O Si O O O O O O O O Si Si Si Si O O O O O O O Si O O O O O O Si O Si O O O Si Si Si Si O O Si Si Si O O O Si O O O O O O Si Si Si O O O O O O Hf O O O Hf O Hf O O Hf Hf O Hf O O O O Hf O Hf Hf O O O O O O O O O O O O O O O O Hf O O Hf Hf O Hf O O O O Hf Hf Hf O Hf Hf Hf Hf O O O O O O Hf O O O O Hf Hf O O Hf Y O Zr O O Zr O O O O O O O O O O Zr O O Zr Zr Zr Y", "tags": "01000011111001110101001001000010001001101101101111101111101100010011000011211122222122212221112211222121211111121222211212121221121122211211212111111111111111111111111", "positions_angstrom": [[1.488, 1.186, 6.809], [3.228, 1.166, 9.866], [5.208, 3.607, 6.153], [2.001, 6.512, 8.374], [0.108, 1.765, 7.503], [2.524, 10.424, 6.583], [2.626, 5.755, 11.894], [0.701, 9.102, 11.665], [6.284, 2.124, 11.966], [5.658, 10.203, 16.276], [10.284, 9.948, 12.707], [10.142, 4.735, 7.803], [2.964, 9.984, 8.102], [7.192, 10.264, 14.313], [5.345, 9.745, 9.824], [9.415, 4.01, 13.562], [0.076, 7.246, 5.009], [7.04, 5.359, 14.494], [6.92, 10.474, 6.021], [8.351, 7.785, 12.954], [5.449, 0.636, 6.355], [6.545, 5.991, 6.294], [3.659, 6.339, 10.735], [3.738, 6.014, 6.018], [5.057, 3.62, 7.769], [6.534, 3.63, 9.748], [7.717, 6.801, 5.539], [5.443, 2.107, 5.676], [2.614, 6.814, 5.185], [1.752, 9.341, 5.651], [2.547, 7.072, 9.772], [5.653, 4.68, 8.832], [9.348, 0.839, 6.994], [1.266, 7.563, 7.378], [10.185, 7.993, 10.993], [9.539, 5.99, 6.983], [3.376, 6.123, 7.603], [1.972, 8.563, 12.529], [9.188, 4.623, 10.64], [9.103, 8.836, 6.124], [7.036, 9.857, 9.605], [0.524, 1.662, 9.067], [10.342, 3.314, 7.023], [3.978, 8.363, 17.915], [7.178, 2.437, 10.653], [9.23, 7.217, 5.938], [5.54, 2.264, 13.386], [6.511, 4.128, 15.333], [4.578, 5.317, 9.878], [9.142, 4.502, 9.035], [1.572, 1.089, 10.211], [4.172, 0.146, 8.98], [5.594, 10.096, 14.672], [7.631, 8.706, 10.612], [8.418, 6.015, 11.074], [1.532, 4.061, 13.328], [1.127, 5.296, 12.38], [7.96, 9.428, 8.218], [1.194, 1.903, 11.532], [1.241, 10.016, 10.446], [6.523, 4.466, 5.727], [3.907, 4.44, 5.59], [3.986, 0.092, 5.836], [8.624, 7.644, 11.355], [1.427, 7.761, 5.761], [8.323, 10.082, 6.792], [7.419, 0.95, 9.971], [4.535, 7.266, 11.696], [5.176, 6.732, 5.828], [1.083, 5.178, 8.414], [6.45, 5.825, 7.945], [5.37, 0.556, 7.975], [7.364, 1.827, 19.626], [9.602, 7.853, 15.153], [7.522, 4.336, 21.943], [3.886, 0.42, 18.127], [5.609, 9.599, 18.182], [9.257, 8.38, 19.91], [7.523, 8.116, 23.322], [0.528, 6.87, 21.74], [4.023, 4.341, 21.952], [5.774, 5.452, 22.226], [4.021, 8.119, 23.328], [7.513, 8.716, 18.107], [5.773, 0.208, 22.235], [0.523, 4.34, 21.952], [9.273, 1.57, 23.715], [7.908, 3.575, 19.077], [2.272, 1.575, 23.722], [4.023, 2.871, 23.346], [5.773, 1.572, 23.712], [0.444, 7.11, 19.637], [7.558, 7.147, 19.589], [6.708, 2.625, 14.577], [2.273, 9.268, 23.759], [2.273, 4.02, 23.765], [0.366, 8.482, 17.998], [7.474, 3.664, 16.619], [9.269, 4.016, 23.764], [0.526, 9.594, 21.942], [4.015, 1.622, 21.759], [5.705, 8.152, 19.742], [2.271, 6.825, 23.706], [9.329, 10.264, 16.304], [7.521, 1.618, 21.757], [5.491, 2.814, 19.083], [9.309, 5.809, 19.992], [5.864, 5.639, 20.046], [2.303, 3.425, 16.834], [5.974, 4.586, 18.213], [7.584, 0.84, 17.913], [4.011, 6.87, 21.742], [9.215, 9.758, 18.347], [0.525, 8.118, 23.327], [5.775, 9.264, 23.754], [2.273, 0.214, 22.24], [7.523, 9.59, 21.936], [0.323, 6.373, 13.241], [0.697, 0.636, 18.115], [4.021, 9.595, 21.942], [2.277, 9.596, 18.207], [0.523, 2.871, 23.347], [4.002, 1.603, 19.678], [9.274, 6.82, 23.694], [0.674, 1.83, 19.707], [9.273, 5.451, 22.226], [2.272, 5.458, 22.231], [3.987, 7.02, 19.583], [5.778, 0.404, 20.033], [5.776, 4.017, 23.765], [7.54, 5.905, 17.973], [2.239, 0.393, 20.121], [5.771, 6.823, 23.693], [0.525, 1.622, 21.76], [7.523, 2.869, 23.343], [0.199, 3.562, 18.909], [9.262, 0.75, 19.971], [9.272, 9.261, 23.752], [2.716, 6.409, 14.852], [9.26, 4.483, 17.733], [9.274, 0.208, 22.235], [2.493, 2.906, 19.709], [7.521, 6.864, 21.738], [2.135, 4.458, 18.448], [3.053, 4.058, 14.931], [4.008, 5.432, 18.292], [0.198, 2.487, 13.168], [4.816, 8.774, 14.204], [1.564, 1.936, 14.581], [9.017, 9.44, 14.166], [1.752, 9.718, 16.195], [5.156, 4.354, 16.191], [9.546, 1.204, 14.448], [9.744, 5.421, 15.988], [4.902, 0.871, 13.91], [8.584, 3.162, 11.133], [9.696, 2.504, 16.724], [4.577, 3.507, 13.521], [0.23, 4.718, 11.144], [0.762, 5.916, 17.952], [9.0, 5.877, 14.161], [2.206, 5.731, 20.166], [2.249, 8.199, 19.723], [8.121, 1.588, 15.969], [0.658, 0.969, 16.002], [3.464, 7.611, 13.37], [0.879, 7.18, 16.046]]}, "run_times": ["melt and quench of 2 cells with the learned potential PET-MAD, 64 runs (167 atoms): 2,131 to 6,857 s each on 4 vCPUs (AMD EPYC, Intel Xeon).", "r²SCAN relaxation, 127 runs (167 atoms): 118 to 1,053 s each on 16 vCPUs (AMD EPYC, Intel Xeon).", "HSE06 single point, 4 runs (167 atoms): 379 to 1,100 s each on 16 vCPUs (AMD EPYC)."]}